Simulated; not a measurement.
{"formula": "C2H4O", "space_group": "P2_1/c", "property": "band gap under pressure", "method": {"name": "r²SCAN+rVV10, from cells of slightly less and more volume with the shape and atoms relaxed, at 0 K", "program": "dft", "known_error": "In our tests of r²SCAN on nine mostly stiff crystals without moments, the gap's dE/d ln V was on average 1.0 eV from the measured one and its dE/dP 7 meV per GPa, though a soft crystal's error per GPa can be many times that."}, "notes": ["Its molecules, chains or layers are only weakly bound to one another, so the modulus, and any slope per GPa, is rough.", "The remaining notes are on the crystal's structure and ground state.", "In a crystal of molecules, the gap in r²SCAN+rVV10 was typically 35 to 45% narrower than by G₀W₀ in our tests."], "caution": "Some of these results are doubtful; see the notes after them.", "values": {"gap_slope_with_pressure_meV_per_GPa": 61.4, "gap_slope_with_log_volume_eV": -0.74, "least_direct_gap_slope_with_log_volume_eV": -1.1, "hydrostatic_bulk_modulus_GPa": 12.0}, "structure": {"cell": {"a": 4.477, "b": 8.285, "c": 6.969, "beta": 117.37}, "sites": [["C", "4e", 0.1487, 0.0577, 0.3027], ["C", "4e", 0.3551, 0.1334, 0.2157], ["H", "4e", 0.0834, 0.5691, 0.7698], ["H", "4e", 0.1514, 0.1075, 0.4476], ["H", "4e", 0.4356, 0.0614, 0.1177], ["H", "4e", 0.4883, 0.7364, 0.2017], ["O", "4e", -0.0012, 0.1621, 0.1175]], "relaxed_in": "r²SCAN+rVV10", "starting_structure": "a measured one from the Crystallography Open Database"}, "ground_state": {"method": "r²SCAN+rVV10", "program": "dft", "energy_above_hull_meV_per_atom": 363, "band_gap_eV": 6.03, "magnetic_order": "none"}, "notes_on_the_results": {"notes": ["With 2% less and more volume (steps of 0.02 in ln V), and the shape and atoms relaxed, the pressure changes by +0.26 and −0.22 GPa, which is a bulk modulus of 12.0 GPa. Each 1% of volume changes a by 0.33%, b by 0.30% and c by 0.41%, and the angles too.", "The r²SCAN+rVV10 gap changes by +15 meV when squeezed and by −14 meV when stretched, so dE/d ln V is −0.74 eV and dE/dP is 61.4 meV per GPa.", "The least direct gap changes by +23 meV when squeezed and by −21 meV when stretched, so its dE/d ln V is −1.10 eV and its dE/dP is 91.8 meV per GPa.", "A slope of under 1 eV in the volume is within the method's error, so even its sign is unsure.", "The remaining notes are on the crystal's structure and ground state.", "Its volume ends 9% smaller than in the measured structure from which it began. The calculation leaves out thermal and zero-point expansion.", "Another structure of this formula, a measured one (COD 7225252) in space group P-1, made of separate C₄H₈O₂ molecules, lies 232 meV per atom below the crystal."]}, "run_times": {"this_property": ["r²SCAN+rVV10 relaxation in a fixed cell, 7 runs (28 atoms, 180 k-points): from 7 s (2 steps) to 48 s (6 steps) on 16 vCPUs, summing to 2.5 min.", "r²SCAN+rVV10 single point with band energies, 3 runs (28 atoms, 40 k-points): from 4 s (bands at 67 k-points) to 13 s (bands at 72 k-points) on 16 vCPUs, summing to 22 s.", "Together these used 46 vCPU-minutes."]}}